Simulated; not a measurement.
{"formula": "Be2Ge2AsP3", "space_group": "C2", "property": "dielectric response", "method": {"name": "r²SCAN perturbation theory, at 0 K", "program": "dft", "known_error": "In our tests against measurements, in r²SCAN, electronic permittivities of main-group and closed-shell compounds were typically 4% too high (65 crystals), and static ones under 20 were 4% off (85, mostly measured at room temperature)."}, "notes": ["In our tests on crystals that have gaps under 1.5 eV and no Pb or Bi, the electronic permittivity was up to 40% off.", "The indices and the reflectance, at normal incidence, hold well below the gap and above the vibrations, and the polarisability is by Clausius and Mossotti's relation. A single permittivity is a mean over directions, and the single index and the reflectance follow from the mean electronic permittivity. The principal indices are listed lowest first, and the birefringence is their spread.", "Tensors have x along a and y in the plane of a and b, and a Born tensor is that of the atom at its site's listed position, with a row for each direction of the field. An element's sites are numbered in the structure's order.", "The listed frequencies are harmonic, at Γ and transverse, with each degenerate set given once. Stability away from Γ wasn't calculated.", "The static permittivity is for a cell that keeps its shape, so it leaves out any part from a piezoelectric strain."], "caution": "Some of these results are doubtful; see the notes after them.", "values": {"static_permittivity": 11.1, "electronic_permittivity": 9.96, "ionic_permittivity": 1.14, "refractive_index": 3.16, "principal_refractive_indices": [3.131, 3.16, 3.178], "birefringence": 0.047, "reflectance_below_the_gap": 0.269, "electronic_polarisability_Å3_per_formula_unit": 25.8, "static_permittivity_tensor": [[11.3, 0, 0.1], [0, 11.1, 0], [0.1, 0, 11.0]], "electronic_permittivity_tensor": [[10.0, 0, -0.11], [0, 9.99, 0], [-0.11, 0, 9.85]], "born_charges_e": [{"site": "Be", "mean": 0.99, "tensor": [[1.01, 0.09, 0.02], [-0.13, 0.98, 0.22], [0.01, -0.24, 0.98]]}, {"site": "Ge", "mean": 1.91, "tensor": [[1.96, -0.16, 0.09], [0.14, 1.86, -0.36], [0.03, 0.28, 1.91]]}, {"site": "As", "mean": -1.2, "tensor": [[-1.54, 0, 0.32], [0, -1.04, 0], [0.12, 0, -1.02]]}, {"site": "P1", "mean": -1.56, "tensor": [[-1.51, 0, -0.29], [0, -1.39, 0], [-0.01, 0, -1.78]]}, {"site": "P2", "mean": -1.52, "tensor": [[-1.44, -0.28, -0.12], [-0.19, -1.62, -0.05], [-0.1, -0.17, -1.49]]}], "infrared_active_frequencies_cm-1": [132, 133, 170, 179, 211, 225, 263, 268, 317, 337, 339, 363, 373, 374, 392, 513, 515, 557, 562, 583, 594], "permittivity_that_each_adds": [0.01, 0.0, 0.11, 0.0, 0.17, 0.09, 0.03, 0.04, 0.02, 0.02, 0.05, 0.01, 0.02, 0.06, 0.07, 0.04, 0.02, 0.14, 0.08, 0.04, 0.14], "other_optical_frequencies_cm-1": [], "highest_polar_longitudinal_frequency_cm-1": 607}, "structure": {"cell": {"a": 11.738, "b": 5.235, "c": 5.241, "beta": 116.48}, "sites": [["Be", "4c", 0.1283, 0, 0.87], ["Ge", "4c", 0.1264, 0.513, 0.3815], ["As", "2a", 0, 0.2265, 0], ["P", "2b", 0, 0.7838, 0.5], ["P", "4c", 0.25, 0.2572, 0.7739]], "relaxed_in": "r²SCAN", "starting_structure": "a calculated one from the Open Quantum Materials Database"}, "ground_state": {"method": "r²SCAN", "program": "dft", "energy_above_hull_meV_per_atom": 4, "magnetic_order": "none"}, "notes_on_the_results": {"notes": ["The k-mesh may be coarse for the vibrations. It wasn't refined further, since a small error in their forces would change the static permittivity by under 4%.", "The least direct gap is only 1.44 eV in r²SCAN, whose gaps are usually too narrow, so the electronic permittivity and the figures that follow from it may be too large. In our tests r²SCAN's ε∞ was 7% above measurement in GaAs, but 29% in Cu₂O, whose band edge has d states.", "Of the 1.14 that the ions add to the mean permittivity, 0.17 comes from the vibration at 211 cm⁻¹ (kinetic energy 60% P, 17% Be and 17% Ge), 0.14 from that at 557 cm⁻¹ (84% Be and 13% P) and 0.14 from that at 594 cm⁻¹ (77% Be and 22% P). The lowest vibration that adds 0.1 or more is at 170 cm⁻¹ (59% As and 29% Ge), and adds 0.11. The polar vibrations' mean frequency, weighted by what each adds and taken over inverse squares, is 290 cm⁻¹.", "The lowest optical vibration's kinetic energy is 57% Ge, 21% As and 19% P, and the highest one's 77% Be and 22% P.", "The remaining notes are on the crystal's structure and ground state.", "At its size, the gap in r²SCAN is typically 20 to 40% too narrow, by our tests, and can be under half the real one."]}, "run_times": {"this_property": ["r²SCAN DFPT Γ-point phonons, permittivity and Born charges with their ground state (8 atoms, 147 k-points, 256-point k-mesh for the field's response in a reduced basis): 4.5 min on 16 vCPUs (AMD EPYC)."]}}